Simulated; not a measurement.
{"formula": "Y5Zn4Al", "space_group": "P4/mmm", "property": "surface energy and work function", "of": {"face": "(1 1 0)", "termination": "Y5Zn4Al, with Y5Zn4Al at 2.52 Å beneath it as cut"}, "method": {"name": "r²SCAN on a slab", "program": "dft", "known_error": "In our r²SCAN tests, work functions were 0.2 eV too low on average and up to 0.7 (37 faces of 16 crystals), and five elements' mean surface energies within 21% of measurement; compounds' are untested."}, "notes": ["The surface stress is rough: in our test on one face of a metal, it went from 0.8 to 1.9 N/m with the mesh and the thickness.", "The cut breaks 17.7 Y–Zn (3.08 to 3.09 Å), 11.0 Y–Y (3.56 Å) and 4.4 Y–Al (3.13 Å) bonds per nm², for the two new faces together.", "The slab is bare and stoichiometric. A learned potential (PET-OMat) chose its cut and starting positions, from which r²SCAN relaxed it. A reconstruction may have been missed, and no other thickness was tried."], "structure": {"cell": {"a": 3.565, "c": 17.959}, "sites": [["Y", "1a", 0, 0, 0], ["Y", "2g", 0, 0, 0.1985], ["Y", "2g", 0, 0, 0.3963], ["Zn", "2h", 0.5, 0.5, 0.0998], ["Zn", "2h", 0.5, 0.5, 0.2973], ["Al", "1d", 0.5, 0.5, 0.5]], "relaxed_in": "r²SCAN", "starting_structure": "a calculated one from the Alexandria database", "slab": {"atoms": 50, "thickness_A": 12.6, "surface_cell": {"a": 5.04, "b": 17.96, "gamma": 90.0}}}, "values": {"surface_energy_J_per_m2": 1.18, "work_function_eV": 3.63, "tensile_surface_stress_averaged_over_directions_N_per_m": 1.0, "outer_atoms_move_out_from_slab_middle_A": {"Zn": -0.11, "Al": -0.11, "Y": -0.01}}, "ground_state": {"method": "r²SCAN", "program": "dft", "energy_above_hull_meV_per_atom": 2, "magnetic_order": "none"}, "run_times": {"this_property": ["The learned potential PET-OMat, first guess at the structure, which DFT may not use (10 atoms): 7 s on 4 vCPUs (Intel Xeon).", "The learned potential PET-OMat, screening and relaxations of candidate slabs, 3 runs (at most 112 atoms): from 23 s (1 face) to 5.4 min (15 faces) on 16 vCPUs (AMD EPYC), summing to 6.2 min.", "r²SCAN relaxation in a fixed cell, 4 runs (cell with vacuum): from 8 s (10 atoms, 121 k-points, 3 steps) to 89 s (30 atoms, 33 k-points, 5 steps) on 16 vCPUs (Intel Xeon), summing to 3.0 min.", "r²SCAN single point, 5 runs: from 12 s (10 atoms, 1,024 k-points) to 61 s (50 atoms, 44 k-points, cell with vacuum) on 16 vCPUs, summing to 3.0 min.", "r²SCAN single point, 2 runs (10 atoms, 256 k-points, cell with vacuum): 44 to 52 s each on 4 vCPUs (Intel Xeon).", "Together these used 3.4 vCPU-hours.", "These runs were for 4 cuts of its faces together."]}}